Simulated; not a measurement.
{"formula": "YZr4Co5", "space_group": "P4/mmm", "property": "electric field gradients and quadrupole couplings", "method": {"name": "r²SCAN", "program": "dft", "known_error": "In our tests on 74 crystals, none a known magnet or with a U, 83 quadrupole couplings lay typically 10% from the measured ones, but small ones can be far off, and in four salts with nearly degenerate d orbitals Fe's Mössbauer splittings were mostly 1.6 to 3 times too large."}, "notes": ["The gradients are for atoms at rest. Vzz is the tensor's principal value of largest size. A coupling is the size of eQVzz/h, for the isotope's tabulated quadrupole moment Q (Stone, IAEA, INDC(NDS)-0833, 2021). A site's number counts its element's sites in the structure's order.", "The gradients are those of the magnetic state, whose order, uneven filling of the orbitals or slight distortion can give a site a gradient or an asymmetry that the structure's symmetry forbids. Where it makes a site's atoms differ, the largest is given. An NQR line leaves out the hyperfine field of that order, which would split it.", "The remaining notes are on the crystal's structure and ground state.", "r²SCAN can give a metal moments that are too large, or that the real one lacks, and can choose the wrong order."], "caution": "Some of these results are doubtful; see the notes after them.", "values": {"sites": {"Y": {"Vzz_1e21_V_per_m2": -5.71, "asymmetry": 0.0}, "Zr1": {"Vzz_1e21_V_per_m2": 1.48, "asymmetry": 0.0, "isotope": "91Zr", "quadrupole_coupling_size_MHz": 6.31, "highest_NQR_line_MHz": 1.89}, "Zr2": {"Vzz_1e21_V_per_m2": 0.61, "asymmetry": 0.0, "isotope": "91Zr", "quadrupole_coupling_size_MHz": 2.59, "highest_NQR_line_MHz": 0.777}, "Co1": {"Vzz_1e21_V_per_m2": -0.45, "asymmetry": 0.0, "Vzz_axis": "along c", "isotope": "59Co", "quadrupole_coupling_size_MHz": 4.52, "highest_NQR_line_MHz": 0.969}, "Co2": {"Vzz_1e21_V_per_m2": 0.54, "asymmetry": 0.0, "Vzz_axis": "along c", "isotope": "59Co", "quadrupole_coupling_size_MHz": 5.44, "highest_NQR_line_MHz": 1.17}, "Co3": {"Vzz_1e21_V_per_m2": -1.05, "asymmetry": 0.0, "Vzz_axis": "along c (towards a neighbouring Co)", "isotope": "59Co", "quadrupole_coupling_size_MHz": 10.7, "highest_NQR_line_MHz": 2.29}}}, "structure": {"cell": {"a": 3.238, "c": 16.284}, "sites": [["Y", "1a", 0, 0, 0], ["Zr", "2g", 0, 0, 0.2048], ["Zr", "2g", 0, 0, 0.402], ["Co", "1d", 0.5, 0.5, 0.5], ["Co", "2h", 0.5, 0.5, 0.1165], ["Co", "2h", 0.5, 0.5, 0.3053]], "relaxed_in": "r²SCAN", "starting_structure": "a guess, made by putting other elements into a known structure and scaling its cell"}, "ground_state": {"method": "r²SCAN", "program": "dft", "energy_above_hull_meV_per_atom": 0, "magnetic_order": "ferromagnetic"}, "notes_on_the_results": {"notes": ["By Löwdin's projections, Co1's d orbitals hold 7.75 electrons, and dxy + dx²−y² − (dxz + dyz)/2 − dz² is −0.01, with z along the axis of Vzz; Co2's d orbitals hold 7.81 electrons, and dxy + dx²−y² − (dxz + dyz)/2 − dz² is 0.00, with z along the axis of Vzz; Co3's d orbitals hold 7.76 electrons, and dxy + dx²−y² − (dxz + dyz)/2 − dz² is 0.00, with z along the axis of Vzz. These counts move charge from anions to cations, so they compare only between sites with like neighbours, and to about 0.03 electron. A positive imbalance makes Vzz more positive, but uneven p orbitals, which aren't counted, often outweigh it.", "At Y, Zr1 and Zr2, a coarser mesh of k-points may change the gradient by up to a quarter, or by 0.04 × 10²¹ V/m² where it is small."]}, "run_times": {"this_property": ["r²SCAN single point with electric field gradients, 2 runs (10 atoms, spin-polarised): 32 s (1,176 k-points) and 71 s (2,352 k-points) on 16 vCPUs (AMD EPYC).", "r²SCAN single point (10 atoms, 484 k-points, spin-polarised): 69 s on 4 vCPUs (AMD EPYC).", "Together these used 32 vCPU-minutes."]}}